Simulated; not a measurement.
{"formula": "Zr6CrSi2", "space_group": "P-62m", "property": "orbital make-up of the electronic states", "method": {"name": "r²SCAN, with Löwdin's projections of the states", "program": "our DFT code", "known_error": "In our tests on 61 crystals, our DFT code and VASP agreed within 0.05 eV on a centre and 1 point on a share nine times in ten, but another choice of orbitals often changes a share by 10 to 60% of itself, and typically moves a centre by 0.1 eV, or by 0.3 for an early metal's d and 0.7 for a metal's p."}, "notes": ["Our DFT code projects the states on free atoms' orbitals, made orthogonal by Löwdin's method, and our own script averages over energy, so counts and shares are approximate.", "A shell's centre is the mean energy of the middle 80% of its filled states, over all its element's atoms, and its marks are the means around their 10% and 90% points. Its count includes its share of the bonds, so a formally empty shell has one too.", "Energies are from the Fermi level, and states are counted down to −17 eV. A shell may have gaps between its marks, so its centre is a mean and needn't be a level. Weight in a distant band can pull a mark far out, and the centre too.", "Densities of states are of both spins, and are converged to about 5%, except beside narrow peaks and in dips. Those at the Fermi level are averaged over about 0.1 eV, so beside a steep edge they take in its tail.", "The rest of the states lies in shells that aren't named, such as most elements' outer s, or in no orbital, as between the atoms. Most metals' empty p shells aren't projected on, so their neighbours' counts and shares take in part of that weight.", "The remaining notes are on the crystal's structure and ground state.", "r²SCAN puts the magnetic metals Cr, Fe and Co too low in energy beside many of their compounds, so one that has been made can seem unstable, most of all where that element is among its competing phases.", "r²SCAN can give a metal moments that are too large, or that the real one lacks, and can choose the wrong order."], "caution": "The crystal's structure or ground state is in some doubt; see the notes after the results.", "structure": {"cell": {"a": 7.476, "c": 3.706}, "sites": [["Zr", "3f", 0.41, 0, 0], ["Zr", "3g", 0.7437, 0, 0.5], ["Cr", "1a", 0, 0, 0], ["Si", "2d", "1/3", "2/3", 0.5]], "relaxed_in": "r²SCAN", "starting_structure": "a guess, made by putting other elements into a known structure and scaling its cell"}, "values": {"filled_shells": {"Zr 4d": {"electrons_per_atom": 3.1, "centre_eV": -1.6, "lower_mark_eV": -3.9, "upper_mark_eV": -0.3}, "Cr 3d": {"electrons_per_atom": 5.1, "centre_eV": -1.95, "lower_mark_eV": -2.8, "upper_mark_eV": -0.7}, "Si 3p": {"electrons_per_atom": 3.1, "centre_eV": -2.54, "lower_mark_eV": -4.0, "upper_mark_eV": -0.9}}, "states_at_the_fermi_level_per_eV_per_atom": 0.79, "mean_states_per_eV_per_atom_in_ranges_from_the_fermi_level": {"−1.5 to 0 eV": 1.06, "−0.3 to 0 eV": 0.81, "0 to 0.3 eV": 0.7, "0 to 1.5 eV": 0.72}, "shares_at_the_fermi_level_percent": {"Zr 4d": 75, "Cr 3d": 7, "Si 3p": 5, "the rest": 13}, "states_at_the_fermi_level_per_eV_per_atom_of_its_element": {"Zr 4d": 0.89, "Cr 3d": 0.52, "Si 3p": 0.18}}, "ground_state": {"method": "r²SCAN", "program": "our DFT code", "energy_above_hull_meV_per_atom": 136, "magnetic_order": "antiferromagnetic"}, "notes_on_the_results": {"notes": ["Within 1.5 eV of the Fermi level the density of states, per eV and atom and averaged over about 0.1 eV, is highest (1.30) at −1.15 eV. It stays above half of that from −1.68 to +0.83 eV, which reaches beyond those 1.5 eV. Within 1.5 eV of the Fermi level it is lowest (0.50) at +1.25 eV.", "The remaining notes are on the crystal's structure and ground state.", "Against the structure on which the magnetic orders were first compared, the lowest one's relaxation strains the crystal by up to 1.0%."]}, "run_times": {"this_property": ["Our DFT code, r²SCAN single point with density of states (18 atoms, 6×6×6 k-mesh, 10×10×10 k-mesh for the density of states, spin-polarised): 2.3 min on 16 vCPUs (AMD EPYC)."]}}